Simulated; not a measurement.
{"formula": "Bi2Se3", "space_group": "R-3m", "property": "a dopant's or impurity's charge states, levels and formation energy", "of": {"defect": "Ga on Bi's site"}, "series": ["Guests on Bi's site in Bi2Se3 (R-3m)", "Ga on Bi's site in different crystals"], "results": {"r²SCAN+rVV10": {"method": {"name": "r²SCAN+rVV10 supercell at one k-point, searched from several starting structures in PBEsol, corrected for its size, and set against HSE06's band edges, with the energies of the states that are stable or nearly so from a larger supercell of 95 atoms at four k-points", "program": "VASP 6.6.1 for the supercells and the alignment of the band edges, and our DFT code for the host's permittivities, gap in HSE06 and competing phases, with our own scripts for the search, the relaxations and the size correction", "known_error": "As it's run here, against 16 measured levels of s and p elements on a site (12 in Si or Ge), this method was 0.09 eV off on average, or 7% of the gap (34% at worst), where guessing mid-gap is 31% off. That passed our mark. It gave no value for 2 more. For impurities of all sorts it missed our pass mark in Ge, since it lacked over a fifth of the levels and it often mistook the change from one guest to another: 29 levels were 24% of the gap off on average, and mostly too high. The tests of the method as it's run here weren't blind: the calculation, and our rules for which values count, were refined after results on those cases had been seen, though nothing was fitted to them. Formation energies were checked only for 8 interstitial 3d metals in Si, and were 0.43 eV (16%) from measured ones on average, and mostly too low.", "formation_energies": "They are VASP's, all lowered by 0.03 eV, which is our DFT code's difference from it on single points at a charge of 0, each with its own elements. That is because VASP's PAW files here are lighter."}, "values": {"host_band_gap_in_HSE06_eV": 0.81, "stable_charges": [0], "further_charges_may_be_stable": true, "transition_levels": [], "formation_energy_with_fermi_level_at_valence_band_top_eV": {"0": 0.67, "-1": 1.88, "-2": 2.93}, "formation_energy_with_fermi_level_in_mid_gap_eV": 0.67, "growth_for_these_energies": {"favours_the_defect": "most", "chemical_potentials_from_elements_at_0_K_eV": {"Ga": -1.24, "Bi": -0.6}, "in_equilibrium_with": ["solid Ga₂Se₃ from the Materials Project"]}}, "bader_charges": {"method": "Bader's partition of r²SCAN+rVV10's density in our DFT code, on VASP's structures and spins, in units of e. They are usually much smaller than formal charges.", "by_the_cell's_charge": {"0": {"guest": 1.07, "atom_that_it_replaces": 1.11, "nearest_neighbours": [{"element": "Se", "count": 4, "mean_charge": -0.72, "in_the_perfect_crystal": -0.72}]}}}, "second_code": {"method": "Our DFT code repeated the stable states in r²SCAN+rVV10 as single points on VASP's structures and spins, with its own PAW files and its own energies of the elements. It then searched each for a lower electronic state, with the spin free and the atoms held. The structures, the band edges, any change in a larger supercell and any hydrogen-like estimate are taken from the first calculation, so those aren't checked.", "formation_energy_from_the_elements_in_mid_gap": {"VASP_eV": 0.05, "dft_eV": 0.03}, "search_by_charge": {"0": "It found no state more than 0.05 eV lower."}}}, "HSE06": {"method": {"name": "HSE06 supercell at one k-point, with the atoms relaxed from where r²SCAN+rVV10 left them after a search in PBEsol, and corrected for its size, with r²SCAN+rVV10's changes of energy in a larger supercell of 95 atoms at four k-points", "program": "Our DFT code, after the semilocal runs in VASP 6.6.1, with our own scripts for the search, the relaxations and the size correction", "known_error": "As it's run here, against 18 measured levels of s and p elements on a site (13 in Si or Ge), this method was 0.08 eV off on average, or 9% of the gap (36% at worst), and mostly too high, where guessing mid-gap is 32% off. That passed our mark. For impurities of all sorts it missed our pass mark in Ge, since it lacked over a fifth of the levels and it often mistook the change from one guest to another: 30 levels were 24% of the gap off on average, and mostly too high. The tests of the method as it's run here weren't blind: the calculation, and our rules for which values count, were refined after results on those cases had been seen, though nothing was fitted to them."}, "values": {"host_band_gap_eV": 0.84, "stable_charges": [0], "further_charges_may_be_stable": true, "transition_levels": []}}, "DD-RSH-CAM": {"method": {"name": "DD-RSH-CAM supercell at one k-point, with the atoms relaxed from where r²SCAN+rVV10 left them after a search in PBEsol, and corrected for its size, with r²SCAN+rVV10's changes of energy in a larger supercell of 95 atoms at four k-points", "program": "Our DFT code, after the semilocal runs in VASP 6.6.1, with our own scripts for the search, the relaxations and the size correction", "known_error": "As it's run here, against 16 measured levels of s and p elements on a site (13 in Si or Ge), this method was 0.10 eV off on average, or 10% of the gap (42% at worst), and mostly too high, where guessing mid-gap is 31% off. That passed our mark. It gave no value for 2 more. For impurities of all sorts it missed our pass mark in Ge, since it lacked over a fifth of the levels and it often mistook the change from one guest to another: 30 levels were 23% of the gap off on average, and mostly too high. The tests of the method as it's run here weren't blind: the calculation, and our rules for which values count, were refined after results on those cases had been seen, though nothing was fitted to them."}, "values": {"host_band_gap_eV": 0.75, "stable_charges": [0], "further_charges_may_be_stable": true, "transition_levels": []}}}, "agreement": "The functionals r²SCAN+rVV10, HSE06 and DD-RSH-CAM agree that this defect stays neutral, with no donor or acceptor level. Further charges may be stable in each. These results aren't independent: the hybrids start from r²SCAN+rVV10's structures and spins, or from each other's, and try no other charge, and r²SCAN+rVV10 takes HSE06's band edges.", "formation_energy_from_the_elements_in_mid_gap": {"about": "The guest comes from its element at 0 K, and any atom that it replaces returns to its own, so no compound limits their chemical potentials. The Fermi level is in the middle of HSE06's gap, and each method has its own lowest charge there. The elements have r²SCAN's structures and magnetic orders in each method, but for weak moments and moves worth under 0.05 eV, and any change that r²SCAN found in a larger supercell is added in each. Unless it's noted otherwise, the r²SCAN and rev-vdW-DF2 values are VASP's, shifted by our DFT code's difference from it on single points in r²SCAN. The HSE06 value comes from the same code and supercells as its levels, with no dispersion forces. The rev-vdW-DF2 value comes from single points in VASP on r²SCAN's structures and spins, at each charge within 0.5 eV of the lowest in r²SCAN. HSE06's and rev-vdW-DF2's formation energies haven't been checked against measurements.", "r²SCAN+rVV10": {"program": "VASP, shifted towards our DFT code", "charge": 0, "energy_eV": 0.03}, "HSE06": {"program": "our DFT code", "charge": 0, "energy_eV": -0.19, "by_charge_with_fermi_level_at_valence_band_top_eV": {"0": -0.19}}, "rev-vdW-DF2": {"program": "VASP, shifted towards our DFT code", "charge": 0, "energy_eV": 0.12}, "agreement": {"on_the_sign": "they disagree", "spread_eV": 0.31, "spread_as_percent_of_the_mean_size": 274}}, "explaining_quantities": {"about": "These are for the first supercell, and the charges that came out stable, except those whose energy is only an estimate. Each functional relaxes from the last one's structure, and stops once it's predicted to gain under 8 meV more (16 in r²SCAN, after its first step), so distances may be a few hundredths of an Å off its own minimum, or still the last one's. One k-point can split bonds that should be equal, by as much as 6% for a soft centre in a narrow gap, and so a splitting of that size doesn't show a real distortion. A guest's move off its site may be false too. Orbitals are Kohn–Sham ones at the supercell's one k-point, which misses the band edges, and count from that functional's own valence-band top with no correction for the cell's charge, so they aren't transition levels. The nearest atoms needn't all be bonded.", "host_band_edges_on_r²SCAN+rVV10's_structure_with_the_mean_potentials_aligned": {"r²SCAN+rVV10": {"valence_band_top_eV": 0.0, "conduction_band_bottom_eV": 0.59}, "HSE06": {"valence_band_top_eV": -0.17, "conduction_band_bottom_eV": 0.64}}, "host_static_permittivity_in_r²SCAN_principal_values": [14.5, 81.7, 81.7], "r²SCAN+rVV10": {"moments_and_shares": "within VASP's atomic spheres", "nearest_atoms_of_the_replaced_atom_Å": {"Se": [2.84, 2.85, 2.86, 3.07, 3.07, 3.07]}, "by_charge": {"0": {"nearest_atoms_Å": {"Se": [2.45, 2.45, 2.48, 2.55, 3.57, 3.58]}, "guest_off_its_site_Å": 0.55, "largest_move_of_a_host_atom_Å": 0.55, "the_cell's_moment_μB": 0, "highest_filled_orbital": {"eV": -0.33, "percent_on_the_guest": 0}, "lowest_empty_orbital": {"eV": 1.1, "percent_on_the_guest": 4}}}}, "HSE06": {"moments_and_shares": "Hirshfeld's and Voronoi's, in our DFT code", "nearest_atoms_of_the_replaced_atom_Å": {"Se": [2.84, 2.84, 2.85, 3.06, 3.06, 3.07]}, "by_charge": {"0": {"nearest_atoms_Å": {"Se": [2.45, 2.45, 2.47, 2.53, 3.59, 3.6]}, "guest_off_its_site_Å": 0.55, "largest_move_of_a_host_atom_Å": 0.57, "the_cell's_moment_μB": 0, "highest_filled_orbital": {"eV": -0.33, "percent_on_the_guest": 0}, "lowest_empty_orbital": {"eV": 1.38, "percent_on_the_guest": 2}}}}, "DD-RSH-CAM": {"moments_and_shares": "Hirshfeld's and Voronoi's, in our DFT code", "nearest_atoms_of_the_replaced_atom_Å": {"Se": [2.84, 2.84, 2.85, 3.07, 3.07, 3.07]}, "by_charge": {"0": {"nearest_atoms_Å": {"Se": [2.46, 2.46, 2.48, 2.54, 3.59, 3.6]}, "guest_off_its_site_Å": 0.54, "largest_move_of_a_host_atom_Å": 0.56, "the_cell's_moment_μB": 0, "highest_filled_orbital": {"eV": -0.36, "percent_on_the_guest": 0}, "lowest_empty_orbital": {"eV": 1.28, "percent_on_the_guest": 2}}}}}, "structure": {"host": {"relaxed_in": "r²SCAN+rVV10", "relaxed_by": "our DFT code", "cell": {"a": 4.145, "c": 29.28}, "sites": [["Bi", "6c", 0, 0, 0.3994], ["Se", "3a", 0, 0, 0], ["Se", "6c", 0, 0, 0.2143]], "starting_structure": "a measured one from the Crystallography Open Database"}, "defect_in_r²SCAN+rVV10": {"supercell_vectors_Å": [[-10.362, 3.589, 0.0], [-4.145, -4.786, -9.76], [-6.217, -5.982, 9.76]], "the_16_nearest_atoms_from_the_guest_by_charge_Å": {"0": [["Se", -2.0, -0.8, 1.16], ["Se", 2.02, -0.8, 1.14], ["Se", 0.0, 2.34, 0.82], ["Se", -0.01, -1.58, -2.0], ["Se", 2.12, 1.6, -2.4], ["Se", -2.13, 1.61, -2.39], ["Bi", -2.06, -3.22, -0.36], ["Bi", 2.07, -3.23, -0.38], ["Bi", 4.11, 0.38, -0.44], ["Bi", -4.13, 0.38, -0.44], ["Bi", -2.08, 3.86, -0.47], ["Bi", 2.09, 3.87, -0.48], ["Se", 0.03, -2.01, 3.95], ["Se", 0.01, -4.42, 1.18], ["Se", -2.07, 1.57, 3.96], ["Se", 2.08, 1.58, 3.98]]}}}, "notes": {"on all the methods": ["Charges from 0 to −2 were calculated, in a supercell of 50 atoms whose images lie 11.0 Å apart. There, at one mean-value k-point, away from Γ, VASP relaxed 35 defect structures with PBEsol, and then, with r²SCAN+rVV10, the best at each charge that the defect held. A relaxation stops, often at its first step in the second functional, once it is predicted to gain under 4 meV more in the first or 8 meV in the second (16 after its first step), and that gain is counted. One that runs out of steps may have up to 50 meV left. The size correction (after Kumagai and Oba) uses a static permittivity of 15 to 82 by axis. Of the structures in PBEsol, 16 began from random distortions, at charges of 0 and −1, and six of these came to no usable end. Where PBEsol left other forms near the best there, the lowest few were relaxed in r²SCAN+rVV10 too. Last, three in PBEsol began from the best structure of a nearby charge. That stage found no clearly lower state that is counted.", "No run was made at a positive charge, since the search stops where PBEsol shows no level of the defect's own for more holes, so such a state isn't ruled out.", "Only the nearest neighbours are listed, so longer bonds may be left out.", "Every value leaves out spin–orbit coupling, which in r²SCAN+rVV10 narrows the host's gap by 0.55 eV (91%).", "The host was relaxed with its symmetry kept. On a coarser k-mesh that both codes took, VASP's gap with the supercell's PAW files differs from our DFT code's in HSE06 by +0.001 eV (+0.1%), and in DD-RSH-CAM by +0.022 eV (+3.0%).", "DD-RSH-CAM's share of exact exchange comes from the electronic permittivity in r²SCAN, and wasn't made self-consistent. Fitted to the screening in the random-phase approximation on r²SCAN's bands, its inverse range is 1.19 Å⁻¹.", "Spin–orbit coupling closes the host's gap in r²SCAN, or nearly does, and may invert its bands, so that gap's change may understate how far the edges move.", "The search can still miss a lower structure. In 91 settled defects of a random sample, twelve further random starting structures at each charge that they held lowered the least energy at some Fermi level by over 0.1 eV in 11, in r²SCAN's first supercell. The median of those falls was 0.4 eV (17% of the gap), and the largest 1.9 eV. Counting unstable charges too, 27 of 424 states fell by over 0.1 eV. This record's values include no such further random structures.", "To scale any error here, 0.1 eV is 12% of this crystal's gap in HSE06. The tests and other runs of ours that the methods' notes cite mostly used earlier builds of the programs."], "on r²SCAN+rVV10": ["Aligned by the mean electrostatic potential, HSE06's valence-band top lies 0.17 eV below r²SCAN+rVV10's, and its conduction-band bottom 0.05 eV above r²SCAN+rVV10's, whose gap is 0.59 eV with the supercell's settings. Unless it is said below, a deep level stays put while those edges move, so its depth changes by that edge's shift.", "With r²SCAN+rVV10, VASP also relaxed the states that are stable or nearly so in a larger supercell, of 95 atoms whose images lie 14.3 Å apart, and corrected them likewise. That changed their energies by +0.05 eV at 0. In that cell they and the perfect crystal were last relaxed with four k-points in place of one, which by itself changed their energies by up to 0.15 eV. The results include those changes, while the structures are the first cell's. Any other charge takes the change of the nearest one that was repeated. Counting from the valence-band top, the first cell alone gave no level in the gap.", "The defect is neutral at every Fermi level, with no level in the gap. No negative state was found to be stable in the gap (though the crossing (0/−1) lies only 0.40 eV inside the conduction band).", "At a charge of 0, it has 4 Se at 2.45 to 2.55 Å, where Bi had 6 Se at 2.85 to 3.08 Å (of which 2 Se are now 3.58 Å away), and lies 0.5 Å off the site.", "At a charge of −2 it or the atoms near it can rearrange, but the best such structure that was found misses being stable by 0.65 eV where it comes nearest: it has 6 Se at 2.86 to 3.12 Å, where Bi had 6 Se at 2.85 to 3.08 Å.", "At a charge of −1, where it isn't stable, the last carriers may be the band's own, which only so small a cell holds near the defect.", "The chemical potentials rest on energies at 0 K in r²SCAN+rVV10, by our DFT code, of the elements, the host and any competing phases, each relaxed within its symmetry and searched for lower magnetic states in small cells. Those phases were picked from lists of known and predicted crystals by earlier calculations and learned potentials' estimates, so one may have been missed. Unmeasured cells that seem to be only the host with a little of the guest weren't counted.", "The formation energy depends only on the difference between the two chemical potentials, and other pairs may give the same."], "on HSE06": ["Our DFT code then relaxed the perfect cell and three of the defect's structures in HSE06, on the same lattice but without dispersion forces. The perfect cell's atoms moved by up to 0.03 Å, which gained 0.04 eV, and the defect's structures were given the same moves beforehand. The valence-band top and the gap of 0.84 eV are HSE06's by our DFT code for the crystal's own cell, whose atoms were relaxed likewise, but on a k-mesh and with its symmetry kept. That widened the gap by 0.03 eV.", "At each structure's end our DFT code searched for a lower electronic state, with the net spin free. The atoms were held in that search, so it can miss a state that is lower only once they have moved. For the states that count it found none more than 0.03 eV lower.", "With r²SCAN+rVV10, VASP also relaxed the states that are stable or nearly so in a larger supercell, of 95 atoms whose images lie 14.3 Å apart, and corrected them likewise. That changed their energies by +0.05 eV at 0. In that cell they and the perfect crystal were last relaxed with four k-points in place of one, which by itself changed their energies by up to 0.15 eV. HSE06 wasn't run in that cell, and its energies at those charges are given the same changes. Any other charge takes the change of the nearest one that was repeated.", "The defect is neutral at every Fermi level, with no level found in the gap. No positive state was found to be stable in the gap. No negative state was found to be stable in the gap (though the crossing (0/−1) lies only 0.47 eV inside the conduction band).", "Counting from the valence-band top, the study from r²SCAN+rVV10's energies, in HSE06's gap of 0.81 eV on r²SCAN's structure, has no level in the gap.", "At a charge of 0, it has 4 Se at 2.45 to 2.53 Å, where Bi had 6 Se at 2.84 to 3.07 Å (of which 2 Se are now 3.60 Å away), and lies 0.6 Å off the site.", "At a charge of −2 it can rearrange, but the best such structure that was found misses being stable by 0.63 eV where it comes nearest: it has 6 Se at 2.89 to 3.14 Å, where Bi had 6 Se at 2.84 to 3.07 Å.", "The defect's own relaxation in HSE06 gained 0.02 eV at 0, 0.02 eV at −1 and 0.03 eV at −2."], "on DD-RSH-CAM": ["Our DFT code then relaxed the perfect cell and three of the defect's structures in DD-RSH-CAM, on the same lattice but without dispersion forces. The perfect cell's atoms moved by up to 0.01 Å, which gained 0.01 eV, and the defect's structures were given the same moves beforehand. The valence-band top and the gap of 0.75 eV are DD-RSH-CAM's by our DFT code for the crystal's own cell, whose atoms were relaxed likewise, but on a k-mesh and with its symmetry kept. That widened the gap by 0.02 eV. DD-RSH-CAM's share of exact exchange falls from 100% at short range to 6% at long range, which is the inverse of the crystal's electronic permittivity, and is half way between at 0.4 Å.", "At each structure's end our DFT code searched for a lower electronic state, with the net spin free. The atoms were held in that search, so it can miss a state that is lower only once they have moved. For the states that count it found none more than 0.03 eV lower.", "With r²SCAN+rVV10, VASP also relaxed the states that are stable or nearly so in a larger supercell, of 95 atoms whose images lie 14.3 Å apart, and corrected them likewise. That changed their energies by +0.05 eV at 0. In that cell they and the perfect crystal were last relaxed with four k-points in place of one, which by itself changed their energies by up to 0.15 eV. DD-RSH-CAM wasn't run in that cell, and its energies at those charges are given the same changes. Any other charge takes the change of the nearest one that was repeated.", "The defect is neutral at every Fermi level, with no level found in the gap. No positive state was found to be stable in the gap. No negative state was found to be stable in the gap (though the crossing (0/−1) lies only 0.45 eV inside the conduction band).", "Counting from the valence-band top, the study from r²SCAN+rVV10's energies, in HSE06's gap of 0.8 eV, has no level in the gap.", "At a charge of 0, it has 4 Se at 2.46 to 2.54 Å, where Bi had 6 Se at 2.85 to 3.08 Å (of which 2 Se are now 3.59 Å away), and lies 0.5 Å off the site.", "At a charge of −2 it can rearrange, but the best such structure that was found misses being stable by 0.68 eV where it comes nearest: it has 6 Se at 2.88 to 3.13 Å, where Bi had 6 Se at 2.85 to 3.08 Å.", "The defect's own relaxation in DD-RSH-CAM gained 0.01 eV at 0, 0.01 eV at −1 and 0.02 eV at −2."]}, "run_times": ["HSE06 single point, with a search for lower states, in our DFT code (50 atoms): 248 s on 8 vCPUs (Intel Xeon).", "HSE06 relaxation, with a search for lower states, in our DFT code, 4 runs (50 atoms): 256 to 756 s each on 8 vCPUs (AMD EPYC, Intel Xeon).", "HSE06 band edges of the host in our DFT code (5 atoms): 5 s on 16 vCPUs (AMD EPYC).", "HSE06 relaxation of the host's own cell in our DFT code (5 atoms): 45 s on 8 vCPUs (Intel Xeon).", "HSE06 band edges of the host in our DFT code (5 atoms): 14 s on 8 vCPUs (AMD EPYC).", "DD-RSH-CAM single point, with a search for lower states, in our DFT code (50 atoms): 246 s on 8 vCPUs (AMD EPYC).", "DD-RSH-CAM relaxation, with a search for lower states, in our DFT code, 4 runs (50 atoms): 438 to 574 s each on 8 vCPUs (AMD EPYC, Intel Xeon).", "DD-RSH-CAM band edges of the host in our DFT code, 2 runs (5 atoms): 8 to 17 s each on 16 vCPUs (AMD EPYC, Intel Xeon).", "DD-RSH-CAM relaxation of the host's own cell in our DFT code (5 atoms): 32 s on 8 vCPUs (AMD EPYC).", "HSE06 single point of a reference in our DFT code, 2 runs (2 to 4 atoms): 16 to 23 s each on 8 vCPUs (AMD EPYC).", "r²SCAN+rVV10 single point, with a search for lower states, in our DFT code, 2 runs (50 atoms): 123 to 166 s each on 8 vCPUs (Intel Xeon).", "r²SCAN+rVV10 single point of a reference in our DFT code, 2 runs (2 to 4 atoms): 4 to 14 s each on 8 vCPUs (AMD EPYC, Intel Xeon)."]}